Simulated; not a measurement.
{"film": "amorphous In–Ga–Zn oxide (In:Ga:Zn = 1:2:1)", "defect": "an added O₂ molecule", "series": "O₂ molecules in amorphous In–Ga–Zn oxide (In:Ga:Zn = 1:2:1), from site to site", "method": "Plane-wave PAW DFT in our DFT code, at the one k-point (¼, ¼, ¼) and at the film's own fixed lattice. r²SCAN found the structures, with the middle of a smooth cutoff at 330 eV in the searches and then at 540 eV. HSE06, DD-PBE0 and HISS are single points at those structures, at 510 eV. DD-PBE0 has 1/ε∞ = 0.287 of exact exchange, by the film's calculated ε∞, and HISS is a double range-separated hybrid. An even number of electrons was relaxed without spin, and then tested for a lower magnetic state in r²SCAN, but not in the hybrids. \"HSE06, relaxed\" is no single point, but has each structure converged again in HSE06. At each charge DFT relaxed starting structures about the site. Where a first round of those gave a form of the wanted sort, with an even number of electrons, a learned potential proposed more. The lowest form of that sort was taken, which needn't be the lowest in the cell. Where hops were searched, it then settled, step by step, into any lower minimum that it reaches with its charge kept, either over less than 0.2 eV or, if that minimum is no hop away, by a way no higher than its lowest hop. The film wasn't annealed about it. The two added O stay bonded: as a molecule at 0, a superoxide at −1 and a peroxide at −2. Unlike other even forms, the molecule was relaxed with spin, as a triplet, and has to keep at least 1.4 of its spin of 2 on its own atoms. Two separate added O may lie lower, and so may the charge −4, as two oxide ions. The first starts lay within about 3.5 Å of the chosen O, and were followed wherever they relaxed to. No dispersion correction was added, which would lower a molecule's energy in the film. Its turning and rattling are treated as harmonic vibrations, which is crude in a wide void. A formation energy has the Fermi level at the same method's conduction edge, counts O from ½O₂ at rest, and has Kumagai and Oba's correction for a charge's images. A level (q/q′) is the Fermi level at which those charges' lowest forms tie. Unless they say otherwise, levels are counted from the same method's conduction edge in the perfect cell, with its atoms at rest, so a positive one is in the band. The valence edge is that cell's highest filled level, and a level under it means that the holes would rather be in the band. Two charges' forms may lie at different places, and what is calculated from both then includes the energy of that move. The edges are from a 2×2×2 mesh through Γ. Electrons that spread over more than a quarter of the atoms are the band's, and give no value. Atoms' charges and spins, lengths and harmonic wavenumbers are r²SCAN's, the last with all but the defect's own atoms held. A free energy adds the ideal gases, those atoms' modes and an O₂'s spin states, less the chosen O's three modes for each O of the film that those atoms include or replace, and no other change in the film's vibrations or edges. To see whether the glass itself had relaxed, each of r²SCAN's forms was undone and relaxed, which can miss a gain. A form one hop away wasn't, and may include one. It's the end of a hop that was recorded, and others may end lower. In, Ga and Zn count as bonded to O, F or N within 2.65, 2.35 and 2.5 Å, and to Cl within 0.35 more. Two anions are bonded within 2.1 Å, or 2.3 with Cl. A metal's count of O leaves out an added O₂. Its bond to O is broken or made if it passes that length by 0.15 Å on both sides. Coordinates are in Å from the middle of the defect's anions, or from the O that has most of a lone hole, as are a form's distances to the chosen site and to other forms. The film's change leaves out any atom that is added or taken out, with its bonds.", "film's_making": "The film is modelled by 8 cubic, periodic and stoichiometric cells of 171 atoms, with no surface and no hydrogen of their own. A learned potential cooled each from a melt, at 10 K/ps from 1,900 to 700 K, at no pressure. r²SCAN relaxed the cells to zero pressure, though a cube keeps a shear stress of about 1 GPa, and aged them: it put a vacancy (neutral, and +2) or a proton at each O, or a hydride beside each metal atom, relaxed, undid that and relaxed again, and kept any form that was over 0.04 eV lower with no O–O or metal–metal bond. A wider search can still find lower ones. A sputtered or ALD film isn't made so, and its structure may differ.", "known_errors": "At 30 sites of ten such defects in three compositions, r²SCAN's search was repeated with up to twice the starts and other random shakes. Of their 55 forms, 51 kept their energy within 0.05 eV. The other four differed by 0.3 to 0.5 eV (20 to 35% of r²SCAN's mean gap), two each way, so a search can miss a lower form. In cells four times as large, relaxed again in r²SCAN at the lower cutoff and with no new search, 55 formation energies moved by 0.13 eV, and 39 levels by 0.12 (root mean squares; both about 9% of that gap). Those of charged added O, of two holes and of two trapped electrons moved by up to 0.5. At the same structures, 16 r²SCAN levels differed in VASP by 0.04 eV, and 47 formation energies by 0.08 (root mean squares; 3 and 6% of that gap). From each method's conduction edge, 27 two-electron levels of added O, and of N, F or Cl in an O's place, lay on average 0.60 eV higher in r²SCAN than in the RPA with G₀W₀'s edge, and 0.42 higher in HSE06 (20 and 14% of G₀W₀'s gap). DD-PBE0's and HISS's differed from the RPA's by 2 and 4% of it (root mean squares).", "lab_check": "No energy or level of this defect in an amorphous film was compared with a measurement, so those and their trends with composition are unchecked. We found no sound measured energy of a peroxide of In, Ga or Zn. In crystals, the enthalpies of making Li₂O₂, SrO₂ and BaO₂ from their metals' oxides and O₂ were compared with measured ones, at 298 K and with r²SCAN's harmonic modes. HSE06's were too high by 0.29 eV for each added O (a root mean square; 49% of their size), which misses our bar of 0.2 eV, DD-PBE0's by 49%, HISS's by 41% and r²SCAN's by 27%. HSE06's changes between metals were off by 17% of the measured changes, within our bar of 50%. HSE06's gap of amorphous InGaZnO₄ is 21% under measured ones, and DD-PBE0's and HISS's are 8 to 9% over.", "cell": {"atoms": "In18 Ga36 Zn18 O99", "side_Å": 12.97, "film's_density_g/cm³": 5.66}, "site": "cell 4, site 139, an O that was chosen beside its cell's widest void", "cell's_gap_eV": {"r²SCAN": 1.41, "HSE06": 2.56, "DD-PBE0": 3.64, "HISS": 3.5, "HSE06, relaxed": 2.61}, "calculated_static_permittivity_in_the_correction": 12.2, "charges": [{"charge": "0", "starting_structures": "28, of which 4 shared their charge with a band, or had another spin on the molecule", "it_is": "a triplet O₂ molecule", "bonds": ["O–O at 1.210 Å"], "its_anions": [{"atom": "O", "its_metals_(and_how_many_O_each_has)": "none", "Bader_charge_e": -0.05, "spin": 0.92}, {"atom": "O", "its_metals_(and_how_many_O_each_has)": "Zn at 2.46 Å (4 O)", "Bader_charge_e": -0.06, "spin": 0.9}], "from_the_chosen_site_Å": 2.71, "film's_change": {"furthest_move": "O by 0.11 Å"}, "atoms_within_3.5_Å_xyz": "O 0.37 0.48 -0.02; O -0.37 -0.48 0.02; Zn 0.12 -2.22 -1.65; O 0.73 -0.65 -2.61; Zn 0.46 1.29 -2.43; O 1.08 -1.29 2.23; O -1.77 2.13 0.41; O 2.62 -1.47 -0.23; Ga -2.41 1.00 1.69; O -2.98 -0.66 0.89; O 0.13 -3.25 0.14; O -1.17 0.68 3.01; Zn 3.24 0.32 -0.88; O 1.11 3.07 0.84; O 2.31 1.88 -1.66; Ga 2.83 -1.13 1.59; O -0.89 2.62 -2.14", "its_own_atoms'_wavenumbers_cm⁻¹": [1545, 198, 176, 159, 133, 117], "formation_energy_eV": {"r²SCAN": 0.22, "HSE06": 0.66, "DD-PBE0": 0.64, "HISS": 0.58, "HSE06, relaxed": 0.65}, "to_add_for_a_free_energy_eV": {"against": "0.2 bar of O₂", "100 °C": 0.64, "250 °C": 0.87}}, {"charge": "−1", "starting_structures": "14, of which 1 shared their charge with a band, or had another spin on the molecule", "it_is": "a superoxide ion", "bonds": ["O–O at 1.328 Å"], "its_anions": [{"atom": "O", "its_metals_(and_how_many_O_each_has)": "Zn at 2.04 Å (3 O)", "Bader_charge_e": -0.4, "spin": 0.47}, {"atom": "O", "its_metals_(and_how_many_O_each_has)": "Zn at 2.15 Å (4 O)", "Bader_charge_e": -0.4, "spin": 0.46}], "from_the_chosen_site_Å": 2.78, "film's_change": {"furthest_move": "Zn by 0.61 Å", "move_over_0.5_Å": "1 Zn and 1 In", "bonds_broken": "1 Zn–O", "bonds_made": "1 In–O"}, "its_own_atoms'_wavenumbers_cm⁻¹": [1180, 388, 280, 222, 204, 155], "highest_filled_Kohn–Sham_level,_where_it's_over_the_valence_edge_and_lies_at_the_defect,_from_the_conduction_edge_eV": {"r²SCAN": -0.41, "HSE06": -1.67, "DD-PBE0": -2.77, "HISS": -2.76, "HSE06, relaxed": -1.61}, "formation_energy_eV": {"r²SCAN": -0.07, "HSE06": 0.12, "DD-PBE0": -0.36, "HISS": -0.41, "HSE06, relaxed": 0.06}, "of_which_the_images'_correction_in_r²SCAN_eV": 0.11, "to_add_for_a_free_energy_eV": {"against": "0.2 bar of O₂", "100 °C": 0.7}}, {"charge": "−2", "starting_structures": "40", "it_is": "a peroxide ion", "bonds": ["O–O at 1.482 Å"], "its_anions": [{"atom": "O", "its_metals_(and_how_many_O_each_has)": "Zn at 2.01 Å (3 O), Zn at 2.07 Å (3 O)", "Bader_charge_e": -0.71}, {"atom": "O", "its_metals_(and_how_many_O_each_has)": "Ga at 1.91 Å (3 O), Zn at 2.13 Å (3 O)", "Bader_charge_e": -0.74}], "from_the_chosen_site_Å": 2.67, "film's_change": {"furthest_move": "Ga by 0.84 Å", "move_over_0.5_Å": "1 Ga, 3 Zn and 1 In", "bonds_broken": "1 Ga–O and 2 Zn–O", "bonds_made": "2 In–O"}, "its_own_atoms'_wavenumbers_cm⁻¹": [890, 526, 444, 283, 246, 237], "highest_filled_Kohn–Sham_level,_where_it's_over_the_valence_edge_and_lies_at_the_defect,_from_the_conduction_edge_eV": {"r²SCAN": -1.0, "HSE06, relaxed": -2.12}, "formation_energy_eV": {"r²SCAN": -0.47, "HSE06": -0.49, "DD-PBE0": -1.41, "HISS": -1.47, "HSE06, relaxed": -0.57}, "of_which_the_images'_correction_in_r²SCAN_eV": 0.34, "to_add_for_a_free_energy_eV": {"against": "0.2 bar of O₂", "100 °C": 0.76}}], "between_the_charges'_forms_in_r²SCAN_Å": {"0 and −1": 0.2, "0 and −2": 0.2, "−1 and −2": 0.3}, "levels_from_the_conduction_edge_eV": {"(0/−2)": {"r²SCAN": -0.34, "HSE06": -0.58, "DD-PBE0": -1.03, "HISS": -1.03, "HSE06, relaxed": -0.61}, "(0/−1)": {"r²SCAN": -0.29, "HSE06": -0.55, "DD-PBE0": -1.0, "HISS": -1.0, "HSE06, relaxed": -0.59}, "(−1/−2)": {"r²SCAN": -0.4, "HSE06": -0.61, "DD-PBE0": -1.06, "HISS": -1.06, "HSE06, relaxed": -0.63}}, "correlation_energy_U,_the_second_electron's_level_less_the_first's_eV": {"r²SCAN": -0.11, "HSE06": -0.06, "DD-PBE0": -0.06, "HISS": -0.06, "HSE06, relaxed": -0.04}, "stablest_of_these_charges_at_the_conduction_edge,_before_any_hop": {"r²SCAN": "−2", "HSE06": "−2", "DD-PBE0": "−2", "HISS": "−2", "HSE06, relaxed": "−2"}, "those_methods_agree_on_it": true, "note_on_the_runs": "A run of rough relaxations has up to four, with the time of all and the steps of the longest.", "run_times": ["rough r²SCAN relaxations of a search, in our DFT code, 7 runs (173 atoms): 428 to 2,217 s each on 8 vCPUs (AMD EPYC, Intel Xeon).", "rough r²SCAN relaxations of a search, in our DFT code, 27 runs (171 to 173 atoms): 70 to 1,595 s each on 4 vCPUs (AMD EPYC, Intel Xeon).", "relaxations with a learned potential, and not DFT, 2 runs (173 atoms): 6 to 7 s each on one shared H100.", "r²SCAN relaxation and single point, in our DFT code (173 atoms): 699 s on 16 vCPUs (Intel Xeon).", "single points in HSE06, DD-PBE0, HISS, with the search for lower states, in our DFT code, 3 runs (173 atoms): 54 to 211 s each on one H100.", "HSE06 relaxation and single point, in our DFT code, 3 runs (173 atoms): 27 to 93 s each on one H100.", "r²SCAN force constants by finite differences, in our DFT code, 4 runs (171 to 173 atoms): 275 to 1,603 s each on 8 vCPUs (Intel Xeon).", "r²SCAN relaxation and single point, in our DFT code, 2 runs (173 atoms): 544 to 745 s each on 8 vCPUs (AMD EPYC, Intel Xeon).", "the molecule O₂ in each method, in our DFT code (2 atoms): 88 s on one H200.", "rough r²SCAN relaxations of a search, in our DFT code (171 atoms): 12 s on one H200.", "r²SCAN relaxation and single point, in our DFT code (171 atoms): 13 s on one H200.", "single points in HSE06, DD-PBE0, HISS, with the search for lower states, in our DFT code (171 atoms): 73 s on one H200.", "HSE06 relaxation and single point, in our DFT code (171 atoms): 22 s on one H200.", "single points in r²SCAN, HSE06, DD-PBE0, HISS, with the search for lower states, in our DFT code (171 atoms): 143 s on one H200.", "single points in HSE06, with the search for lower states, in our DFT code (171 atoms): 35 s on one H200."]}